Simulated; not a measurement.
{"formula": "SiBrCl", "space_group": "Cc", "property": "effective masses", "method": {"name": "r²SCAN+rVV10 without spin–orbit coupling or phonons, as the bare bands' conductivity masses, averaged over each edge's carriers at 300 K", "program": "The DFT code and BoltzTraP2 26.3.1", "known_error": "In our tests against HSE06 with spin–orbit coupling, r²SCAN's mean masses were 8% off for the electrons of 12 semiconductors and 13% off for the holes of nine, which were mostly too light."}, "notes": ["A carrier's mass is the harmonic mean over directions.", "The distance to the next band is the least at one k-point, among the states within 0.1 eV of the edge.", "Values are capped at 50 mₑ. A heavier mass is only rough, and the interpolation's noise can make it far too light.", "Coordinates of k are in the reciprocal axes of the conventional cell.", "The remaining notes are on the crystal's structure and ground state.", "The gap of a halide in r²SCAN+rVV10 is typically 25 to 35% too narrow, by our tests."], "values": {"electron_mass_mₑ": 0.47, "electron_masses_by_direction_mₑ": {"along c": 0.17, "normal to the bc plane": 2.8, "along b": "over 50"}, "electron_density_of_states_mass_mₑ": 2.2, "effective_density_of_conduction_states_at_300_K_per_cm3": 8.3e+19, "conduction_bottom_at": "zone-boundary point k = (0, 1, 0)", "distance_to_the_next_conduction_band_eV": 1.09, "hole_mass_mₑ": 0.69, "hole_masses_by_direction_mₑ": {"along c": 0.25, "normal to the bc plane": 2.8, "along b": "over 50"}, "hole_density_of_states_mass_mₑ": 2.4, "effective_density_of_valence_states_at_300_K_per_cm3": 9.1e+19, "valence_top_at": "zone-boundary point k = (0, 1, 0)", "distance_to_the_next_valence_band_eV": 1.54}, "structure": {"cell": {"a": 6.947, "b": 14.488, "c": 3.964, "beta": 105.84}, "sites": [["Si", "4a", 0, 0.0438, 0], ["Br", "4a", 0.269, 0.1327, 0.1251], ["Cl", "4a", 0.2442, 0.3778, 0.3797]], "relaxed_in": "r²SCAN+rVV10", "starting_structure": "a calculated one from the Alexandria database"}, "ground_state": {"method": "r²SCAN+rVV10", "program": "dft", "energy_above_hull_meV_per_atom": 77, "magnetic_order": "none"}, "notes_on_the_results": {"notes": ["Electrons, whose edge lies at the zone-boundary point k = (0, 1, 0): 0.17 mₑ along c, 2.81 normal to the bc plane and 1100 along b, with a harmonic mean of 0.47. Their density-of-states mass, with all bands and valleys, is 2.22 mₑ. At the edge's own wavevector, the next band lies 1.32 eV higher. Among the states within 0.1 eV of the edge, that vertical distance falls to about 1.09 eV.", "Holes, whose edge lies at the zone-boundary point k = (0, 1, 0): 0.25 mₑ along c, 2.80 normal to the bc plane and 250 along b, with a harmonic mean of 0.69. Their density-of-states mass, with all bands and valleys, is 2.35 mₑ. At the edge's own wavevector, the next band lies 1.65 eV lower. Among the states within 0.1 eV of the edge, that vertical distance falls to about 1.54 eV."]}, "run_times": {"this_property": ["r²SCAN+rVV10 single point with band energies (6 atoms, 48 k-points, bands at 103 k-points): 16 s on 4 vCPUs (Intel Xeon).", "r²SCAN+rVV10 single point with band energies, 4 runs (6 atoms, 48 k-points): from 4 s (bands at 169 k-points) to 22 s (bands at 261 k-points) on 16 vCPUs, summing to 56 s.", "BoltzTraP2, band interpolation and Boltzmann transport (6 atoms, 2 bands, 513 irreducible k-points): 11 s on 4 vCPUs (Intel Xeon).", "Together these used 17 vCPU-minutes."]}}